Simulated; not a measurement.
{"formula": "Fe3Al2Si3O12", "space_group": "Ia-3d", "property": "relaxed structure and ground state", "method": {"name": "r²SCANh", "program": "dft", "in_general": "The crystal is relaxed with density functional theory in a plane-wave PAW code, using r²SCANh, a hybrid of r²SCAN with a tenth of exact exchange, with spin. DFT starts from a learned potential's guess (PET-MAD or PET-OMat) where that lies near the starting structure, and from the starting structure too where the guess goes far. A few collinear magnetic orders are tried wherever a moment survives, and the relaxation keeps the starting symmetry unless such an order lowers it. All this is at 0 K, for perfectly ordered crystals, without zero-point energy, spin–orbit coupling, a Hubbard U or long-range dispersion forces. Here r²SCAN relaxes each crystal first and searches its magnetic orders. r²SCANh then relaxes it again on a coarser k-mesh, and its energy is corrected to the usual mesh by the change that r²SCAN shows between the two. That leaves an error of about 2 meV per atom in an insulator, and up to 20 in a metal. Where both functionals give a crystal no moments and a gap of over 0.15 eV, and r²SCAN shows that the coarser mesh displaces its structure, that is corrected in the same way."}, "caution": "Some of these results are doubtful; see the notes after them.", "values": {"volume_Å3_per_atom": 9.49, "density_g_per_cm3": 4.36, "formation_energy_eV_per_atom": -2.668, "band_gap_eV": 2.61, "least_direct_gap_eV": 2.61, "magnetic_order": "ferrimagnetic", "net_spin_moment_μB_per_formula_unit": 4.0, "largest_atomic_spin_moment_μB": 3.57}, "structure": {"cell": {"a": 11.492}, "sites": [["Fe", "24c", 0.125, 0, 0.25], ["Al", "16a", 0, 0, 0], ["Si", "24d", 0.375, 0, 0.25], ["O", "96h", 0.0342, 0.0491, 0.6527]], "relaxed_in": "r²SCANh", "starting_structure": "a measured one from the Crystallography Open Database", "before_relaxation": {"space_group": "Ia-3d", "cell": {"a": 11.525}, "sites": [["Fe", "24c", 0.125, 0, 0.25], ["Al", "16a", 0, 0, 0], ["Si", "24d", 0.375, 0, 0.25], ["O", "96h", 0.034, 0.049, 0.6528]]}}, "measured": ["Measured at 293 K: a = 11.525 Å (Physics and Chemistry of Minerals 19, 121, 1992; COD 9006109). That crystal was made under high pressure. The relaxed volume is 0.9% smaller. In the measured cell, the relaxed fractional coordinates put every atom within 0.01 Å of its measured place."], "notes_on_the_results": {"notes": ["Relaxed Fe₃Al₂Si₃O₁₂: space group Ia-3d, 80 atoms in the primitive cell, 9.49 Å³ per atom, 4.36 g/cm³", "Neighbours: Fe has 8 O (4 at 2.22 and 4 at 2.36 Å). Al has 6 O at 1.88 Å [AlO₆ octahedron]. Si has 4 O at 1.63 Å [SiO₄ tetrahedron, angles 100 to 114°]. O has 1 Si at 1.63 Å, 1 Al at 1.88 Å (Si–O–Al 132°) and 2 Fe at 2.22 and 2.36 Å. The shortest Fe–Si distance is 2.87 Å, Fe–Al 3.21 Å, Al–Si 3.21 Å, Fe–Fe 3.52 Å and Si–Si 3.52 Å.", "Formation energy: −2.668 eV per atom, from ferromagnetic bcc Fe (space group Im-3m), fcc Al (space group Fm-3m), Si (space group Fd-3m) and O₂ molecules.", "Magnetism: undecided, since a doubled cell would be over our limit of 80 atoms, and so no order that alternates from cell to cell was tried. The results here are for the lowest order that was found without doubling the cell, which is ferrimagnetic, with a net moment of 4.00 μB per formula unit (μ₀M = 0.246 T). There too, the lowest states are too close to rank with confidence. That doubt is from r²SCAN's search. Spins are opposed in half of the Fe–Fe pairs at 3.52 Å. The moments within atomic spheres, whose radii are about 0.4 of each atom's shortest bond and so grow with it, are Fe 3.57, 3.53 and −3.54; O 0.05, 0.00 and −0.05 μB. r²SCAN searched the magnetic orders from 21 collinear starts, and its best with opposed spins was then relaxed in r²SCANh, as were parallel spins. In r²SCANh it lies 2.5 meV per Fe below them. In r²SCAN itself, the best order with opposed spins lies 3.7 meV per Fe below parallel spins.", "This state shifts atoms by up to 0.05 Å, which is averaged out in the structure above.", "r²SCAN had relaxed the crystal to 9.54 Å³ per atom.", "Band gap (r²SCANh): 2.61 eV, direct, at N. Both edges belong to the minority spin. The valence bands are as high at H, to within 0.01 eV. On this structure r²SCAN's gap is 0.85 eV, and direct."], "on_the_method": {"caveats": ["Its ground state is ferrimagnetic by opposed spins, unequal in size or number, on sites that are all alike in the starting structure."]}}, "run_times": {"this_calculation": ["The learned potential PET-OMat, first guess at the structure, which DFT may not use (80 atoms): 12 s on 4 vCPUs (Intel Xeon).", "r²SCAN single point, 34 runs (80 atoms): from 16 s (3×3×3 k-mesh, spin-polarised, light settings) to 20 min (4×4×4 k-mesh, spin-polarised) on 16 vCPUs, summing to 61 min.", "r²SCAN relaxation, 5 runs (80 atoms, spin-polarised): from 29 s (3×3×3 k-mesh, 5 steps) to 4.5 min (3×3×3 k-mesh, 8 steps) on 16 vCPUs, summing to 15 min.", "r²SCANh single point, 3 runs (80 atoms, 2×2×2 k-mesh, spin-polarised): 67 s to 3.8 min each on 32 vCPUs, summing to 6.9 min.", "PBEsol+U single point, 4 runs (80 atoms, 4 k-points, spin-polarised): 79 to 92 s each on 4 vCPUs (Intel Xeon), summing to 5.8 min.", "PBEsol+U search for the lowest filling of the orbitals, 2 runs (80 atoms, 4 k-points, spin-polarised, light settings): 8.2 to 9.9 min each on 16 vCPUs.", "r²SCANh single point, 2 runs (80 atoms, 2×2×2 k-mesh, spin-polarised): 15 to 46 min each on 32 vCPUs.", "r²SCANh relaxation, 2 runs (80 atoms, 2×2×2 k-mesh, spin-polarised): 38 min (5 steps) and 48 min (7 steps) on 32 vCPUs.", "r²SCAN single point with band energies, 3 runs (80 atoms, 4×4×4 k-mesh, spin-polarised): from 2.4 min (bands at 6 k-points) to 4.3 min (bands at 55 k-points) on 16 vCPUs, summing to 11 min.", "r²SCANh single point with band energies (80 atoms, 2×2×2 k-mesh, bands at 3 k-points, spin-polarised): 2.4 min on 32 vCPUs (AMD EPYC).", "Together these used 111 vCPU-hours."]}}